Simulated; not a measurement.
{"formula": "BaCo2Si2O7", "space_group": "C2/c", "property": "a calculation that gave no result", "of": {"calculation": "magnetocrystalline anisotropy", "settings": {"functional": "r2SCAN", "self-consistent": false}}, "method": {"name": "magnetocrystalline anisotropy, for the crystal as relaxed in r²SCAN+U (U = 2.3 eV on Co)", "program": "dft"}, "notes": ["The remaining notes are on the crystal's structure and ground state.", "In our tests on oxides, the gap in r²SCAN with a U missed measured ones by 0.5 eV on average, and was about as often too wide as too narrow.", "r²SCAN+U can choose the wrong magnetic order, or give one to a crystal that really has none."], "structure": {"cell": {"a": 7.246, "b": 12.814, "c": 13.745, "beta": 90.22}, "sites": [["Ba", "8f", 0.1982, 0.0185, 0.1222], ["Co", "4e", 0, 0.229, 0.25], ["Co", "4e", 0, 0.7728, 0.25], ["Co", "8f", 0.0315, 0.2294, 0.5105], ["Si", "8f", 0.1765, 0.3938, 0.6186], ["Si", "8f", 0.2097, 0.3773, 0.134], ["O", "8f", 0.0043, 0.3185, 0.8668], ["O", "8f", 0.0726, 0.2786, 0.1156], ["O", "8f", 0.0879, 0.4867, 0.1221], ["O", "8f", 0.1238, 0.111, 0.9436], ["O", "8f", 0.1692, 0.1153, 0.2977], ["O", "8f", 0.219, 0.1357, 0.7544], ["O", "8f", 0.2494, 0.1357, 0.489]], "relaxed_in": "r²SCAN+U (U = 2.3 eV on Co)", "starting_structure": "a measured one from the Crystallography Open Database"}, "ground_state": {"method": "r²SCAN+U", "program": "dft", "energy_above_hull_meV_per_atom": 0, "magnetic_order": "ferrimagnetic"}, "notes_on_the_results": {"notes": ["The anisotropy is not settled, since the spins' response to spin–orbit coupling comes out unstable. An unstable response may be the method's fault, or the calculated collinear order may be no minimum.", "The remaining notes are on the crystal's structure and ground state.", "Its opposed Co moments are equal, as in an antiferromagnet, and it counts as ferrimagnetic only because no symmetry relates their sites."]}, "run_times": {"this_calculation": ["r²SCAN single point with force-theorem magnetic anisotropy, stopped by an error, 3 runs (48 atoms, 24 k-points, spin-polarised): 2.7 to 5.9 min each on 16 vCPUs (AMD EPYC), summing to 11 min."]}}